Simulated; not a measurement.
{"formula": "Bi3In4S10", "space_group": "P-1", "property": "point defect", "of": {"defect": "O on S's site", "site": ["S", "2i", 0.3753, 0.3836, 0.4767]}, "method": {"name": "HSE06 supercell at one k-point, with the atoms held where r²SCAN left them after a search in PBEsol, and corrected for its size", "program": "VASP 6.6.1, with our DFT code for the band gap and the permittivities, and pydefect 0.10.1 for the correction", "known_error": "This sort of defect wasn't checked systematically, but donors' levels deeper than 0.1 eV were 0.3 eV from measured ones on average, and anion vacancies' 0.5 eV; it binds localised holes less deeply than our study in r²SCAN, by up to 2 eV in the widest gaps."}, "notes": ["Charges from +2 to −2 were calculated, in a supercell of 136 atoms whose images lie 14.0 Å apart. There, at one mean-value k-point, away from Γ, VASP relaxed 20 defect structures with PBEsol, and then, with r²SCAN, the best at each charge that the defect held. A relaxation stops, often at its first step in the second functional, once it is predicted to gain under 4 meV more in the first or 8 meV in the second, and that gain is counted. One that runs out of steps may have up to 50 meV left. The size correction (after Kumagai and Oba) uses a static permittivity of 32 to 62 by axis. Of three sites it is on the one that is lowest at a charge of 0, by 0.01 and 0.07 eV in PBEsol. Its other charges were started only there, and on another site its levels may differ. Of the 40 sites that S has, only three were calculated.", "An electron that might trap itself beside it wasn't sought. Only the nearest neighbours are listed, so longer bonds may be left out.", "The remaining notes are on the crystal's structure and ground state.", "Without spin–orbit coupling, the gap in r²SCAN of a compound of Pb, Bi or Po can be far wider than the real one, as it is in PbTe and Bi₂Te₃.", "With spin–orbit coupling a gap in r²SCAN is usually too narrow, so it needn't be nearer the real one than the gap without."], "caution": "Some of these results are doubtful; see the notes after them.", "values": {"host_band_gap_eV": 1.58, "stable_charges": null, "transition_levels": [{"charges": "0/-2", "above_valence_band_eV": null, "below_conduction_band_eV": null}]}, "structure": {"cell": {"a": 7.705, "b": 11.677, "c": 17.923, "alpha": 82.18, "beta": 89.96, "gamma": 89.96}, "sites": [["Bi", "2i", 0.0764, 0.247, 0.1163], ["Bi", "2i", 0.1242, 0.4443, 0.8117], ["Bi", "2i", 0.1271, 0.3099, 0.3659], ["Bi", "2i", 0.3276, 0.751, 0.8837], ["Bi", "2i", 0.3748, 0.5397, 0.1894], ["Bi", "2i", 0.3763, 0.6893, 0.6342], ["In", "2i", 0.1254, 0.0892, 0.7618], ["In", "2i", 0.125, 0.4026, 0.5798], ["In", "2i", 0.1248, 0.957, 0.4153], ["In", "2i", 0.1286, 0.8754, 0.0598], ["In", "2i", 0.3745, 0.0435, 0.5842], ["In", "2i", 0.375, 0.5993, 0.4199], ["In", "2i", 0.3759, 0.9161, 0.2372], ["In", "2i", 0.3786, 0.1277, 0.9457], ["S", "2i", 0.1198, 0.2622, 0.9715], ["S", "2i", 0.1198, 0.4789, 0.1022], ["S", "2i", 0.1225, 0.0453, 0.2725], ["S", "2i", 0.1244, 0.6678, 0.7405], ["S", "2i", 0.1252, 0.1859, 0.6188], ["S", "2i", 0.125, 0.6173, 0.5235], ["S", "2i", 0.1253, 0.8974, 0.5603], ["S", "2i", 0.1249, 0.9797, 0.9133], ["S", "2i", 0.1261, 0.7807, 0.1971], ["S", "2i", 0.1268, 0.543, 0.3305], ["S", "2i", 0.3686, 0.5193, 0.8976], ["S", "2i", 0.3702, 0.7327, 0.0278], ["S", "2i", 0.3723, 0.9556, 0.7275], ["S", "2i", 0.3753, 0.1028, 0.4391], ["S", "2i", 0.3747, 0.2196, 0.8069], ["S", "2i", 0.3753, 0.3836, 0.4767], ["S", "2i", 0.3765, 0.0178, 0.0863], ["S", "2i", 0.3756, 0.3215, 0.257], ["S", "2i", 0.3763, 0.4563, 0.67], ["S", "2i", 0.3756, 0.8163, 0.3804]], "relaxed_in": "r²SCAN", "starting_structure": "a calculated one from the Materials Project"}, "ground_state": {"method": "r²SCAN", "program": "our DFT code", "energy_above_hull_meV_per_atom": 9, "magnetic_order": "none"}, "notes_on_the_results": {"notes": ["VASP then ran HSE06 on four of the defect's structures and on the perfect cell, with the atoms held. Those are the states that were stable in r²SCAN or might become so, and the hybrid hasn't tested any other charge. The valence-band top is the perfect cell's highest level, moved by r²SCAN's step from its k-point to the true top, and the gap of 1.6 eV is HSE06's by our DFT code. These values leave out spin–orbit coupling, which narrows the ground state's gap by 0.28 eV.", "As the Fermi level rises through the gap, the defect's charge seems to go from 0 to −2. (0/−2) isn't settled: at a charge of −1, its hole might trap itself in so polar a crystal, and no distortion that would trap it was calculated. Whatever that state's energy, the charges 0 and −2 cross 1.36 eV above the valence-band top and 0.22 eV below the conduction-band bottom. The charge of 0 may not be stable at all, since the state at a charge of −1 may lie lower. No positive state was found to be stable in the gap (though the crossing (+2/0) lies only 0.02 eV inside the valence band).", "Counting from the valence-band top, the study from r²SCAN's energies, in the same gap, has (+1/0) at 0.12 eV; (0/−2) unsettled at 1.41 eV. That study's energy at a charge of +1 isn't plain r²SCAN's, whose self-interaction tends to spread a carrier. The trapped hole's energy is taken from its orbital, as calculated in the same structure without that carrier.", "At a charge of 0, it has 3 In at 2.21 to 2.24 Å, where S had 3 In at 2.59 to 2.70 Å and 2 Bi at 2.97 Å (of which 2 Bi are now 3.23 to 3.31 Å away), and lies 0.4 Å off the site. At a charge of −2, it has 3 In at 2.15 to 2.21 Å, where S had 3 In at 2.59 to 2.70 Å and 2 Bi at 2.97 Å (of which 2 Bi are now 3.20 to 3.26 Å away), and lies 0.7 Å off the site.", "In HSE06 some of the charge is in a band at a charge of +1, so that state is left out.", "At a charge of +2, HSE06 leaves a force of 1.1 eV/Å, net of any in the perfect cell, on an atom of a localised state that misses being stable by 0.03 eV, so that state might gain up to some tenths of an eV by relaxing.", "These further numbers aren't settled. A state at a charge of +1 isn't counted, since some of the charge is in a band. If it is counted, then by HSE06's own states, at +2, +1, 0 and −2, (+1/0) lies 0.08 eV above the valence-band top. The energy of so spread a hole depends on the cell. At its one k-point, the perfect crystal's highest filled level lies 0.03 eV below the valence-band top, and the hole gains up to 0.04 eV by exchange with itself.", "The remaining notes are on the crystal's structure and ground state.", "The crystal's relaxation began in space group P1 with 68 atoms in the primitive cell, and ended within 0.03 Å of the higher symmetry of space group P-1.", "The ground state's band edges weren't searched for again with spin–orbit coupling, so its gap with that may be too wide."]}, "run_times": {"this_property": ["Our DFT code, r²SCAN single point, 2 runs (68 atoms): 26 s (8 k-points) and 80 s (30 k-points) on 16 vCPUs (Intel Xeon).", "Our DFT code, HSE06 single point with band energies (68 atoms, 4 k-points, bands at 3 k-points): 3.8 h on 32 vCPUs (Intel Xeon).", "Our DFT code, r²SCAN single point with band energies (68 atoms, 18 k-points, bands at 4 k-points): 94 s on 16 vCPUs (Intel Xeon).", "Our DFT code, r²SCAN DFPT Γ-point phonons, permittivity and Born charges with their ground state (68 atoms, 12 k-points, further k-points of its own for the field's response): 79 min on 16 vCPUs (Intel Xeon).", "pydefect, finite-size charge corrections, 32 runs: 2 to 5 s each on 4 vCPUs, summing to 74 s.", "Its runs, timed or not, include those on the perfect crystal, and the semilocal search for the defect's structures."]}}